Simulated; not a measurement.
{"formula": "Rb2TlTaS4", "space_group": "I-4", "property": "relaxed structure and formation energy", "method": {"name": "r²SCAN+rVV10", "program": "our DFT code"}, "notes": ["A learned potential took the relaxation's first steps, and DFT finished it. No distortion of lower symmetry was looked for, except any that an order of spins or orbitals brings, so the crystal may be unstable against one.", "The values with spin–orbit coupling rest on a further run, with no atom moved. All the others leave it out. In our tests on six compounds, our DFT code and VASP differed by 0.01 eV per atom on average in the coupling's effect on the formation energy.", "The hull is built from a list of measured and predicted phases of these elements, in the same method. Most of those were relaxed by a learned potential and then loosely by DFT, which in a few left the potential's cell as it was.", "In our tests the cohesive energies of 22 transition metals missed by 0.4 eV per atom on average, and a compound carries its elements' errors in proportion.", "Without spin–orbit coupling, which lowers free atoms of Tl, Pb, Bi and Po, the cohesive energy is too high.", "A label such as Rb1 counts that element's sites, in the structure's order.", "The formation energy is relative to bcc Rb, hcp Tl, bcc Ta and orthorhombic S₈.", "Our list of phases has no other structure of this formula, so none was compared.", "The gap in r²SCAN+rVV10 is typically 20 to 30% too narrow, by our tests."], "values": {"formation_energy_eV_per_atom": -1.175, "energy_above_hull_meV_per_atom": 89, "cohesive_energy_eV_per_atom": 4.26, "band_gap_eV": 2.02, "gap_is_direct": false, "least_direct_gap_eV": 2.2, "density_g_per_cm3": 4.26, "volume_Å3_per_atom": 33.34, "magnetic_order": "none", "formation_energy_with_spin_orbit_eV_per_atom": -1.156, "band_gap_with_spin_orbit_eV": 1.95, "least_direct_gap_with_spin_orbit_eV": 2.11, "dimensions_of_bonding": 3, "is_polar": false, "nearest_neighbours_Å": {"Ta–S": 2.28, "Tl–S": 3.01, "Rb–S": 3.19}, "neighbours": {"Rb1": "4 S at 3.19 Å [RbS₄, with angles of 94 and 151°]", "Rb2": "8 S (4 at 3.43 and 4 at 4.00 Å) [RbS₈ triangular dodecahedron]", "Tl": "4 S at 3.01 Å [TlS₄, with angles of 94 and 149°]", "Ta": "4 S at 2.28 Å [TaS₄ tetrahedron]", "S": "1 Ta at 2.28 Å, 1 Tl at 3.01 Å and 3 Rb (1 at 3.19, 1 at 3.43 and 1 at 4.00 Å)"}, "lowest_mixture_of_other_formulas": [{"formula": "Rb3TaS4", "space_group": "Pnma", "share_of_atoms": 0.667, "formation_energy_eV_per_atom": -1.5, "structure_is_from": "the Materials Project"}, {"formula": "Tl3TaS4", "space_group": "I-43m", "share_of_atoms": 0.333, "formation_energy_eV_per_atom": -0.79, "structure_is_from": "the Materials Project"}], "energy_above_that_mixture_meV_per_atom": 89}, "structure": {"cell": {"a": 8.03, "c": 8.273}, "sites": [["Rb", "2a", 0, 0, 0], ["Rb", "2c", 0, 0.5, 0.25], ["Tl", "2b", 0, 0, 0.5], ["Ta", "2d", 0, 0.5, 0.75], ["S", "8g", 0.1578, 0.3253, 0.5963]], "relaxed_in": "r²SCAN+rVV10", "before_relaxation": {"source": "a calculated one from the Alexandria database", "space_group": "I-4", "cell": {"a": 8.163, "c": 8.543}, "sites": [["Rb", "2a", 0, 0, 0], ["Rb", "2c", 0, 0.5, 0.25], ["Tl", "2b", 0, 0, 0.5], ["Ta", "2d", 0, 0.5, 0.75], ["S", "8g", 0.1545, 0.3277, 0.5978]]}}, "notes_on_the_results": {"notes": ["Through its 4 S, Tl shares corners with 4 Ta. Through its 4 S, Ta shares corners with 4 Tl. That count leaves out Rb.", "No moments survive from a start with parallel spins.", "The band gap is indirect, from Γ to a point near k = (0, 0, 0.56). The least direct gap lies at a point near k = (0, 0, 0.38). Here k is in the reciprocal axes of the conventional cell."], "on_the_method": {"known_error": "On compounds with a large volume per atom in our tests, it missed measured formation enthalpies by 0.06 eV per atom and volumes by 1.7% on average. Its competing phases and elements may have used any of our builds. Put on one zero, their energies agreed within 0.13 meV per atom in nine of ten, but about one magnetic run in fifty ended in another state."}}, "run_times": {"relaxation_and_ground_state": ["Our DFT code, r²SCAN+rVV10 single point, 2 runs (8 atoms): 8 s (3×3×3 k-mesh) and 24 s (32 k-points, spin-polarised) on 4 vCPUs (Intel Xeon).", "Our DFT code, r²SCAN+rVV10 relaxation (8 atoms, 32 k-points, 7 steps): 19 s on 4 vCPUs (Intel Xeon).", "Our DFT code, r²SCAN+rVV10 relaxation (8 atoms, 192 k-points, 2 steps): 4 s on 16 vCPUs (AMD EPYC).", "Our DFT code, r²SCAN+rVV10 single point with band energies, 3 runs (8 atoms, 32 k-points): from 13 s (bands at 15 k-points) to 38 s (bands at 45 k-points) on 4 vCPUs (Intel Xeon), summing to 66 s.", "Our DFT code, r²SCAN+rVV10+SOC single point with band energies (8 atoms, 3×3×3 k-mesh, bands at 11 k-points): 8 s on 16 vCPUs (Intel Xeon).", "Together these used 11 vCPU-minutes."]}}